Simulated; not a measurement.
{"formula": "CuMg2GaSe4", "space_group": "I-42m", "property": "point defect", "of": {"defect": "Mg on Cu's site"}, "method": {"name": "r²SCAN supercell at one k-point, searched from several starting structures in PBEsol, corrected for its size, and set against HSE06's band edges", "program": "VASP 6.6.1, with our DFT code for the band edges and the permittivity, and pydefect 0.10.1 for the correction"}, "notes": ["Charges from +1 to −1 were calculated, in a supercell of 48 atoms whose images lie 10.8 Å apart. There, at one mean-value k-point, away from Γ, VASP relaxed eleven defect structures with PBEsol, and then, with r²SCAN, the best at each charge that the defect held. A relaxation stops, often at its first step in the second functional, once it is predicted to gain under 4 meV more in the first or 8 meV in the second, and that gain is counted. One that runs out of steps may have up to 50 meV left. The size correction (after Kumagai and Oba) uses a static permittivity of 8.4 to 8.6 by axis.", "Only the nearest neighbours are listed, so longer bonds may be left out.", "The remaining notes are on the crystal's structure and ground state.", "r²SCAN puts Cu's and Ag's filled d levels too high, so such a compound's gap is typically 0.6 to 1.1 eV too narrow, and can close."], "caution": "Some of these results are doubtful; see the notes after them.", "values": {"stable_charges": null, "transition_levels": null, "formation_energy_with_fermi_level_at_valence_band_top_eV": null, "formation_energy_with_fermi_level_in_mid_gap_eV": null}, "structure": {"cell": {"a": 5.779, "c": 11.509}, "sites": [["Cu", "2a", 0, 0, 0], ["Mg", "4d", 0, 0.5, 0.25], ["Ga", "2b", 0, 0, 0.5], ["Se", "8i", 0.2481, 0.2481, 0.3837]], "relaxed_in": "r²SCAN", "starting_structure": "a calculated one, made by putting other elements into a structure from the Materials Project or the Crystallography Open Database and relaxing it with the learned potential PET-OMat"}, "ground_state": {"method": "r²SCAN", "program": "our DFT code", "energy_above_hull_meV_per_atom": 30, "magnetic_order": "none"}, "notes_on_the_results": {"notes": ["The band edges are HSE06's, by our DFT code, 2.2 eV apart. Aligned by the mean electrostatic potential, HSE06's valence-band top lies 0.66 eV below r²SCAN's, and its conduction-band bottom 0.13 eV above r²SCAN's, whose gap is 1.43 eV with the supercell's settings. Unless it is said below, a deep level stays put while those edges move, so its depth changes by that edge's shift.", "The defect's levels aren't settled, since at a charge of −1 the whole cell rearranged. Started from the same rearrangement, the perfect supercell gains nothing that matters in PBEsol, so the rearrangement is the defect's own, and reaches too far for this cell.", "The study goes on without counting those runs of the defect, so none of the numbers below is settled. As the Fermi level rises through the gap, the defect's charge goes from +1 to 0. (+1/0) is shallow: no deeper state of its electron was found, and a hydrogen-like model with a calculated band mass of 0.18 free-electron masses binds it by roughly 0.034 eV.", "At a charge of +1, it has 4 Se at 2.56 Å, where Cu had 4 Se at 2.46 Å.", "Formation energy, not settled: 0.05 eV with the Fermi level in mid-gap (−1.06 eV at the valence-band top and 1.12 eV at the conduction-band bottom), under the conditions of growth that favour the defect most, with chemical potentials, counted from the elements at 0 K, of −2.03 eV for Mg and 0.00 eV for Cu, in equilibrium with solid MgSe from the Materials Project, solid CuGaSe₂ from the Materials Project and solid GaSe from the Materials Project. Under the conditions that favour it least, it costs 0.43 eV more. Where the energy is below zero, the defect would form until it had moved the Fermi level. These energies put the crystal 30 meV per atom above its competing phases of other formulas, so it is taken as level with them, which narrows the chemical potentials' range or fixes them.", "At a charge of −1 at least one starting structure didn't settle, or rearranged the whole cell, and is left out.", "These further numbers aren't settled. Another state at a charge of −1 isn't counted, since the whole cell rearranged. If it is counted, then by r²SCAN's own states, at +1 and −1, the uncounted state at a charge of −1 misses being stable by 0.24 eV."], "on_the_method": {"known_error": "This sort of defect wasn't checked systematically, but donors' levels deeper than 0.1 eV were 0.4 eV from measured ones on average, and anion vacancies' 0.6 eV; formation energies were 0.5 eV off for Schottky and Frenkel pairs, nearly all in halides, and a like calculation of neutral oxygen vacancies was 0.8 eV off."}}, "run_times": {"this_property": ["Our DFT code, r²SCAN single point (8 atoms, 75 k-points): 12 s on 4 vCPUs (Intel Xeon Platinum 8488C).", "Our DFT code, HSE06 single point with band energies (8 atoms, 75 k-points, bands at 2 k-points): 62 s on 16 vCPUs (AMD EPYC).", "Our DFT code, r²SCAN single point with band energies (8 atoms, 5×5×5 k-mesh, bands at 4 k-points): 7 s on 4 vCPUs (Intel Xeon 6975P-C).", "Our DFT code, r²SCAN DFPT Γ-point phonons, permittivity and Born charges with their ground state (8 atoms, 147 k-points, further k-points of its own for the field's response): 2.2 min on 4 vCPUs (Intel Xeon 6975P-C).", "pydefect, finite-size charge corrections, 16 runs: 2 to 4 s each on 4 vCPUs (AMD EPYC), summing to 37 s.", "Its runs, timed or not, include those on the perfect crystal, and any on an element, but not those behind its hull of competing phases."]}}